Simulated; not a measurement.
{"formula": "Tl3MnHf2Se6", "space_group": "C2/m", "property": "relaxed structure and formation energy", "method": {"name": "r²SCAN+rVV10", "program": "our DFT code"}, "notes": ["A learned potential took the relaxation's first steps, and DFT finished it. No distortion of lower symmetry was looked for, except any that an order of spins or orbitals brings, so the crystal may be unstable against one.", "The values with spin–orbit coupling rest on a further run, with no atom moved and the spins started along c. All the others leave it out. In our tests on six compounds, our DFT code and VASP differed by 0.01 eV per atom on average in the coupling's effect on the formation energy.", "The hull is built from a list of measured and predicted phases of these elements, in the same method. Most of those were relaxed by a learned potential and then loosely by DFT, which in a few left the potential's cell as it was.", "In our tests the cohesive energies of 22 transition metals missed by 0.4 eV per atom on average, and a compound carries its elements' errors in proportion.", "Without spin–orbit coupling, which lowers free atoms of Tl, Pb, Bi and Po, the cohesive energy is too high.", "The states at the Fermi level are averaged over about 0.1 eV.", "A label such as Tl1 counts that element's sites, in the structure's order.", "Our list of phases has no other structure of this formula, so none was compared.", "Without a U, r²SCAN+rVV10 can turn an insulating sulfide or selenide with moments into a metal, as r²SCAN did GaV₄S₈ in our tests, though most such metals had no gap in HSE06 either.", "r²SCAN+rVV10 can give a metal moments that are too large, or that the real one lacks, and can choose the wrong order."], "caution": "Some of these results are doubtful; see the notes after them.", "values": {"formation_energy_eV_per_atom": -1.028, "energy_above_hull_meV_per_atom": 28, "cohesive_energy_eV_per_atom": 4.37, "band_gap_eV": 0.0, "states_at_fermi_level_per_eV_per_atom": 0.31, "unenhanced_sommerfeld_coefficient_mJ_per_K2_per_mol_of_atoms": 0.72, "density_g_per_cm3": 8.08, "volume_Å3_per_atom": 25.66, "magnetic_order": "ferromagnetic", "kind_of_order_is_decided_in_this_method": false, "net_moment_μB_per_formula_unit": 4.76, "formation_energy_with_spin_orbit_eV_per_atom": -1.0, "band_gap_with_spin_orbit_eV": 0.0, "states_at_fermi_level_with_spin_orbit_per_eV_per_atom": 0.34, "dimensions_of_bonding": 3, "is_polar": false, "nearest_neighbours_Å": {"Hf–Se": 2.67, "Mn–Se": 2.69, "Tl–Se": 3.37}, "neighbours": {"Tl1": "6 Se (2 at 3.37 and 4 at 3.40 Å) and 6 Tl (2 at 3.78 and 4 at 3.80 Å)", "Tl2": "6 Se (2 at 3.37, 2 at 3.38 and 2 at 3.40 Å) and 6 Tl (3 at 3.78, 2 at 3.80 and 1 at 3.81 Å)", "Mn": "6 Se at 2.69 Å [MnSe₆ octahedron]", "Hf": "6 Se at 2.67 Å, 3 Hf at 3.79 Å and 3 Mn at 3.79 Å [HfSe₆ octahedron]", "Se1": "2 Hf at 2.67 Å, 1 Mn at 2.69 Å and 3 Tl (1 at 3.37 and 2 at 3.40 Å)", "Se2": "2 Hf at 2.67 Å, 1 Mn at 2.69 Å and 3 Tl (1 at 3.37, 1 at 3.38 and 1 at 3.40 Å)"}, "lowest_mixture_of_other_formulas": [{"formula": "Tl2HfSe3", "space_group": "P2_1/m", "share_of_atoms": 0.5, "formation_energy_eV_per_atom": -1.028, "structure_is_from": "the Materials Project"}, {"formula": "HfSe2", "space_group": "P-3m1", "share_of_atoms": 0.25, "formation_energy_eV_per_atom": -1.545, "structure_is_from": "the Materials Project"}, {"formula": "MnSe", "space_group": "P6_3/mmc", "share_of_atoms": 0.167, "formation_energy_eV_per_atom": -0.93, "structure_is_from": "the Materials Project"}, {"formula": "Tl", "share_of_atoms": 0.083}], "energy_above_that_mixture_meV_per_atom": 28}, "structure": {"cell": {"a": 6.571, "b": 11.376, "c": 8.519, "beta": 104.71}, "sites": [["Tl", "2a", 0, 0, 0], ["Tl", "4g", 0, 0.3326, 0], ["Mn", "2d", 0, 0.5, 0.5], ["Hf", "4h", 0, 0.1666, 0.5], ["Se", "4i", 0.2252, 0, 0.6862], ["Se", "8j", 0.2297, 0.3318, 0.6867]], "relaxed_in": "r²SCAN+rVV10", "before_relaxation": {"source": "a calculated one from the Alexandria database", "space_group": "C2/m", "cell": {"a": 6.62, "b": 11.471, "c": 8.602, "beta": 104.84}, "sites": [["Tl", "2a", 0, 0, 0], ["Tl", "4g", 0, 0.332, 0], ["Mn", "2d", 0, 0.5, 0.5], ["Hf", "4h", 0, 0.1665, 0.5], ["Se", "4i", 0.2276, 0, 0.685], ["Se", "8j", 0.2286, 0.333, 0.6852]]}}, "notes_on_the_results": {"notes": ["Through its 6 Se, each Tl shares edges with 6 Tl, 2 Mn and 4 Hf, and corners with 2 Mn and 4 Hf. Through its 6 Se, Mn shares edges with 6 Tl and 6 Hf, and corners with 6 Tl. Through its 6 Se, Hf shares edges with 6 Tl, 3 Mn and 3 Hf, and corners with 6 Tl.", "The formation energy is relative to hcp Tl, antiferromagnetic δ-Mn (lower in r²SCAN+rVV10 than its usual form), hcp Hf and trigonal Se.", "The magnetic order is undecided, since the lowest states are too close to rank with confidence.", "Its Fermi level lies about 0.5 eV above a gap of about 0.6 eV, with 1 electron between them for every 12 atoms."], "on_the_method": {"known_error": "On compounds with a large volume per atom in our tests, it missed measured formation enthalpies by 0.06 eV per atom and volumes by 1.7% on average. Its competing phases and elements may have used any of our builds. Put on one zero, their energies agreed within 0.13 meV per atom in nine of ten, but about one magnetic run in fifty ended in another state."}}, "run_times": {"relaxation_and_ground_state": ["The learned potential PET-OMat, first guess at the structure, which DFT may not use (12 atoms): 11 s on 4 vCPUs (AMD EPYC).", "Our DFT code, r²SCAN+rVV10 single point (12 atoms, 30 k-points, spin-polarised): 39 s on 4 vCPUs (Intel Xeon).", "Our DFT code, r²SCAN+rVV10 single point, 9 runs (spin-polarised, light settings): from 6 s (12 atoms, 108 k-points) to 77 s (24 atoms, 64 k-points) on 16 vCPUs, summing to 4.8 min.", "Our DFT code, r²SCAN+rVV10 relaxation, 4 runs (spin-polarised): from 49 s (12 atoms, 120 k-points, 6 steps) to 2.5 min (24 atoms, 160 k-points, 5 steps) on 16 vCPUs (Intel Xeon), summing to 6.5 min.", "Our DFT code, r²SCAN+rVV10 single point with band energies (12 atoms, 320 k-points, bands at 217 k-points, spin-polarised): 4.8 min on 16 vCPUs (Intel Xeon).", "Our DFT code, r²SCAN+rVV10 single point with density of states (12 atoms, 63 k-points, 504-point k-mesh for the density of states, spin-polarised): 40 s on 16 vCPUs (Intel Xeon).", "Our DFT code, r²SCAN+rVV10+SOC single point with density of states (12 atoms, 63 k-points, 504-point k-mesh for the density of states): 44 s on 16 vCPUs (AMD EPYC).", "Together these used 4.7 vCPU-hours."]}}